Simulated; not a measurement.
{"formula": "CuH10C10P2O2I", "space_group": "C2", "property": "dielectric response", "method": {"name": "r²SCAN perturbation theory for the field, and r²SCAN+rVV10 finite displacements for the vibrations, at 0 K", "program": "dft", "known_error": "In our tests against measurements, in r²SCAN, electronic permittivities under 5, in transition metals' compounds, were typically 10% off (4 crystals), and static ones under 20 were 4% off (85, mostly measured at room temperature), but no tested crystal was molecular or hydrogen-bonded."}, "notes": ["Harmonic stretches of bonds to H lie several per cent above the real ones.", "Our six compounds of Cu had electronic permittivities 15 to 38% too high.", "Any group that turns in the real crystal, and would add to the static permittivity, is held here in one orientation.", "The indices and the reflectance, at normal incidence, hold well below the gap and above the vibrations, and the polarisability is by Clausius and Mossotti's relation. A single permittivity is a mean over directions, and the single index and the reflectance follow from the mean electronic permittivity. The principal indices are listed lowest first, and the birefringence is their spread.", "Tensors have x along a and y in the plane of a and b, and a Born tensor is that of the atom at its site's listed position, with a row for each direction of the field. An element's sites are numbered in the structure's order.", "The listed frequencies are harmonic, at Γ and transverse, with each degenerate set given once. Stability away from Γ wasn't calculated.", "The static permittivity is for a cell that keeps its shape, so it leaves out any part from a piezoelectric strain.", "The values leave out spin–orbit coupling.", "The remaining notes are on the crystal's structure and ground state.", "r²SCAN binds monovalent Cu in halides too weakly against divalent Cu and the metal, by 0.3 to 0.5 eV for each Cu atom in our tests against measurement. So it makes the real CuCl, CuBr and CuI unstable, and halides with less Cu too stable.", "r²SCAN+rVV10 puts Cu's and Ag's filled d levels too high, so such a compound's gap is typically 0.6 to 1.1 eV too narrow, and can close."], "structure": {"cell": {"a": 21.268, "b": 7.343, "c": 4.028, "beta": 91.37}, "sites": [["Cu", "2a", 0, 0.0002, 0], ["H", "4c", 0.0609, 0.4568, 0.1776], ["H", "4c", 0.12, 0.8647, 0.6324], ["H", "4c", 0.1587, 0.6186, 0.0729], ["H", "4c", 0.2458, 0.1655, 0.604], ["H", "4c", 0.2475, 0.4727, 0.809], ["C", "4c", 0.0986, 0.3865, 0.0533], ["C", "4c", 0.1538, 0.0985, 0.7557], ["C", "4c", 0.1542, 0.4774, 0.9945], ["C", "4c", 0.2045, 0.2165, 0.7267], ["C", "4c", 0.2049, 0.3948, 0.8417], ["P", "4c", 0.0849, 0.1631, 0.9502], ["O", "4c", 0.1604, 0.9279, 0.6308], ["I", "2b", 0, 0.7652, 0.5]], "relaxed_in": "r²SCAN+rVV10", "starting_structure": "a measured one from the Crystallography Open Database"}, "values": {"static_permittivity": 4.04, "electronic_permittivity": 3.52, "ionic_permittivity": 0.52, "refractive_index": 1.88, "principal_refractive_indices": [1.717, 1.907, 1.997], "birefringence": 0.279, "reflectance_below_the_gap": 0.093, "electronic_polarisability_Å3_per_formula_unit": 34.3, "static_permittivity_tensor": [[4.25, 0, -0.29], [0, 4.03, 0], [-0.29, 0, 3.86]], "electronic_permittivity_tensor": [[3.81, 0, -0.39], [0, 3.64, 0], [-0.39, 0, 3.13]], "born_charges_e": [{"site": "Cu", "mean": 0.34, "tensor": [[-0.61, 0, -0.1], [0, 0.43, 0], [0.17, 0, 1.19]]}, {"site": "H1", "mean": 0.16, "tensor": [[0.07, -0.02, 0.03], [-0.09, 0.26, 0.03], [-0.01, 0.03, 0.16]]}, {"site": "H2", "mean": 0.52, "tensor": [[0.67, 0.22, 0.1], [0.12, 0.55, -0.03], [0.22, 0.11, 0.35]]}, {"site": "H3", "mean": 0.07, "tensor": [[0.14, -0.06, 0.02], [-0.1, -0.07, -0.11], [0.01, -0.07, 0.16]]}, {"site": "H4", "mean": 0.1, "tensor": [[0, -0.05, 0.12], [0.03, 0.14, -0.08], [0.1, -0.03, 0.17]]}, {"site": "H5", "mean": 0.1, "tensor": [[0.05, -0.02, 0.04], [-0.01, 0.06, 0.01], [0.03, 0.01, 0.19]]}, {"site": "C1", "mean": -0.23, "tensor": [[-0.32, 0.23, 0.11], [-0.1, -0.08, 0.11], [-0.05, 0.01, -0.28]]}, {"site": "C2", "mean": 0.48, "tensor": [[-0.28, -0.72, -0.14], [-0.24, 1.34, 0.62], [-0.07, 0.93, 0.4]]}, {"site": "C3", "mean": -0.2, "tensor": [[-0.44, -0.05, 0.07], [-0.05, -0.09, 0.1], [0.05, 0.01, -0.07]]}, {"site": "C4", "mean": -0.16, "tensor": [[0.04, 0.25, -0.03], [-0.33, -0.35, 0.05], [-0.18, -0.13, -0.17]]}, {"site": "C5", "mean": 0.04, "tensor": [[0.2, -0.26, -0.16], [0.11, 0.06, 0.03], [-0.04, 0.11, -0.14]]}, {"site": "P", "mean": 0.52, "tensor": [[1.18, 0.65, -0.2], [0.8, 0.32, -0.23], [-0.03, -0.15, 0.06]]}, {"site": "O", "mean": -1.09, "tensor": [[-0.66, 0.17, 0.06], [0.13, -1.87, -0.46], [-0.06, -0.8, -0.74]]}, {"site": "I", "mean": -1.0, "tensor": [[-0.72, 0, 0.08], [0, -0.96, 0], [-0.12, 0, -1.33]]}], "infrared_active_frequencies_cm-1": [44, 52, 58, 67, 79, 83, 97, 105, 122, 123, 126, 135, 140, 199, 204, 205, 216, 324, 338, 392, 399, 448, 455, 485, 486, 513, 520, 530, 531, 616, 619, 690, 695, 747, 760, 814, 816, 857, 868, 874, 879, 950, 965, 1012, 1014, 1032, 1035, 1141, 1145, 1174, 1179, 1206, 1213, 1234, 1250, 1344, 1344, 1418, 1418, 1446, 1446, 1554, 1556, 1589, 1592, 3130, 3130, 3146, 3146, 3154, 3155, 3189, 3190, 3537, 3552], "permittivity_that_each_adds": [0.01, 0.0, 0.06, 0.0, 0.02, 0.0, 0.0, 0.01, 0.09, 0.03, 0.05, 0.0, 0.01, 0.01, 0.0, 0.0, 0.0, 0.0, 0.0, 0.0, 0.01, 0.01, 0.01, 0.0, 0.0, 0.07, 0.01, 0.0, 0.0, 0.0, 0.0, 0.01, 0.0, 0.01, 0.0, 0.0, 0.0, 0.0, 0.0, 0.0, 0.0, 0.0, 0.0, 0.0, 0.0, 0.0, 0.0, 0.0, 0.0, 0.0, 0.0, 0.01, 0.01, 0.01, 0.0, 0.0, 0.0, 0.0, 0.01, 0.0, 0.0, 0.0, 0.0, 0.0, 0.0, 0.0, 0.0, 0.0, 0.0, 0.0, 0.0, 0.0, 0.0, 0.0, 0.0], "other_optical_frequencies_cm-1": [], "highest_polar_longitudinal_frequency_cm-1": 3554}, "ground_state": {"method": "r²SCAN+rVV10", "program": "dft", "energy_above_hull_meV_per_atom": 258, "magnetic_order": "none"}, "notes_on_the_results": {"notes": ["Of the 0.52 that the ions add to the mean permittivity, 0.09 comes from the vibration at 122 cm⁻¹ (kinetic energy 41% Cu and 36% I), 0.07 from that at 513 cm⁻¹ (88% H) and 0.06 from that at 58 cm⁻¹ (47% I, 33% C and 11% P). The polar vibrations' mean frequency, weighted by what each adds and taken over inverse squares, is 120 cm⁻¹. That leaves out those under 58 cm⁻¹, which together add only 0.01.", "The lowest optical vibration's kinetic energy is 49% C, 24% I and 17% Cu, and the highest one's 94% H."]}, "run_times": {"this_property": ["r²SCAN+rVV10 finite-difference Γ-point phonons with their ground state (26 atoms, 48 k-points): 6.0 min on 16 vCPUs (AMD EPYC).", "r²SCAN DFPT permittivity and Born charges with their ground state (26 atoms, 48 k-points, further k-points of its own for the field's response): 47 s on 16 vCPUs (AMD EPYC).", "Together these used 1.8 vCPU-hours."]}}